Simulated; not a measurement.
{"formula": "Pd8Bi2Se", "space_group": "Immm", "property": "Bader charges", "method": {"name": "r²SCAN, with Bader's analysis of the density", "program": "our DFT code", "known_error": "In our tests on over 100 crystals, our DFT code's and VASP's mean charges of an element differed by 0.01 e in the median, and by about 0.3 e at most, in perchlorates, where our DFT code's match a calculation with all the electrons."}, "notes": ["Sites are numbered by element in the order of the structure's list, and are given only where an element's atoms differ by 0.05 e or more.", "A Bader charge is not an oxidation state: in a salt it's usually smaller, and in an alloy it also counts how the atoms share the space.", "Our own script averages the atoms' charges, and gives any maximum of the density on a bond between two like atoms of a non-metal or metalloid to those atoms.", "Electrons between the atoms, as in an electride, count as an atom's unless the density has a maximum there.", "The values leave out spin–orbit coupling."], "values": {"mean_charges_e": {"Pd": -0.14, "Bi": 0.6, "Se": -0.09}, "charges_of_unlike_sites_e": {"Pd1": -0.08, "Pd2": -0.19, "Pd3": -0.14}, "mean_basin_volumes_Å3": {"Pd": 17.3, "Bi": 19.6, "Se": 15.7}}, "structure": {"cell": {"a": 4.615, "b": 6.094, "c": 13.726}, "sites": [["Pd", "4g", 0, 0.2329, 0], ["Pd", "4i", 0, 0, 0.1889], ["Pd", "8l", 0, 0.244, 0.3634], ["Bi", "4j", 0.5, 0, 0.3241], ["Se", "2b", 0, 0.5, 0.5]], "relaxed_in": "r²SCAN", "starting_structure": "a calculated one from the Alexandria database"}, "ground_state": {"method": "r²SCAN", "program": "our DFT code", "energy_above_hull_meV_per_atom": 64, "magnetic_order": "none"}, "run_times": {"this_property": ["Our DFT code, r²SCAN single point with Bader charges (11 atoms, 480 k-points): 52 s on 4 vCPUs (Intel Xeon)."]}}